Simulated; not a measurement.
{"formula": "WIrZn", "space_group": "P4/nmm", "property": "optical response and colour of a metal", "method": {"name": "r²SCAN", "program": "dft", "known_error": "In our tests on 21 metals, its reflectance near 633 nm missed the measured one by 4 percentage points in the median, but by 19 to 28 in copper, TiN and AuAl₂, and in an earlier test by 38 in VN."}, "notes": ["The spectrum is that of independent particles, without local fields or spin–orbit coupling. The free electrons' damping isn't calculated, but taken as 0.1 eV. The transitions between bands are smeared by 0.1 eV, and their lifetimes, which would smooth peaks and dips, are left out.", "A reflectance is a flat surface's at normal incidence, and the colour is that of its mirror reflection in daylight. They and ε are means over polarisations. The film is free-standing and has that mean ε, and the sunlight is AM1.5G. The sphere is far smaller than the wavelength, and a value for a range is a mean over photon energy.", "The lowest plasmon is taken as the first energy at which ε₁ rises through zero with an ε₂ under 2, or under 5 if that zero is sharp."], "structure": {"origin_choice": 2, "cell": {"a": 2.814, "c": 11.009}, "sites": [["W", "2c", 0.25, 0.25, 0.0978], ["Ir", "2c", 0.25, 0.25, 0.7385], ["Zn", "2c", 0.25, 0.25, 0.419]], "relaxed_in": "r²SCAN", "starting_structure": "a calculated one from the Alexandria database"}, "values": {"unscreened_plasma_energy_of_free_electrons_eV": 5.04, "least_unscreened_plasma_energy_over_polarisations_eV": 3.76, "polarisation_of_plasmon_and_onset": "across c", "lowest_plasmon_eV": null, "interband_onset_eV": null, "reflectance_percent": {"450 nm": 56, "550 nm": 58, "633 nm": 55, "650 nm": 55}, "permittivity_at_633_nm": {"ε1": 12, "ε2": 27}, "interband_ε2": {"0.5 eV": 33, "0.75 eV": 22, "1 eV": 23, "1.25 eV": 27, "1.5 eV": 33, "2 eV": 27, "3 eV": 24, "5 eV": 17}, "colour_CIELAB": {"L*": 80, "a*": -3, "b*": 0, "C*": 3}, "sunlight_absorbed_by_an_opaque_piece_percent": 42, "daylight_through_a_10_nm_film_percent": 14, "width_of_hyperbolic_range_eV": 0.0, "absorption_of_a_small_sphere_in_water_um2_per_um3": {"400 to 700 nm": 8.6, "700 to 1350 nm": 4.2}, "mean_interband_ε2_from_800_to_2500_nm": 26}, "ground_state": {"method": "r²SCAN", "program": "dft", "energy_above_hull_meV_per_atom": 47, "magnetic_order": "none"}, "notes_on_the_results": {"notes": ["The free electrons' plasma energy is 5.04 eV (5.6 across c and 3.8 along c). The plasmon is given for light polarised across c, where the crystal conducts best. That polarisation's ε₁ first rises through zero at 1.01 eV, but with an ε₂ of 12 that is too damped to count as a plasmon. That polarisation has no plasmon up to 24 eV.", "Up to 8 eV, the mean ε₂ of the transitions between bands has local peaks of 33 at 1.5 eV and 31 at 2.4 eV. For light polarised across c, the ε₂ of the transitions between bands is already over 1 at 0.3 eV, the lowest energy that is looked at, so no onset is given.", "At 633 nm, by axis, ε is 17 + 23i across c and 0.39 + 34i along c. Depending on the polarisation, it reflects 51% across c and 62% along c, a contrast of 10 points by the unrounded values.", "Between 0.5 and 5 eV, a small sphere of it in water absorbs with its most prominent peak at 0.98 eV, where its cross-section for each volume is 6.1 μm² per μm³ and ε is −2.1 + 12i for the polarisation that absorbs most. By 5 eV that cross-section has risen further, to 32. The sphere's plasmon needs ε₁ near −3.5 and a small ε₂.", "From 2.41 eV to 3.89 eV, ε₁ is negative for one polarisation and positive for another, and that is the widest of several such stretches. But to count as hyperbolic it has to be larger in size than ε₂ in both, and no such range is 0.05 eV wide. Within that stretch it comes nearest at 3.64 eV, where ε is 3.7 + 21i across c and −5.7 + 20i along c."]}, "run_times": {"this_property": ["r²SCAN single point with independent-particle optics (6 atoms, 676 k-points, 338-point k-mesh for the optics, 92 bands, k·p interpolation between the k-points): 63 s on 4 vCPUs (AMD EPYC)."]}}